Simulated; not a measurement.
{"step": "AlH3F* → AlH3* + F*", "face": "RuAl(110)", "about": "Part of a network of reactions for the thermal atomic layer deposition of RuAl on itself. The slab was cut from the crystal at rev-vdW-DF2's lattice (a = 2.993 Å), and is 6.3 Å thick, with its lowest 50% of atoms held and Al and Ru outermost. In rev-vdW-DF2 its surface energy is 42% above that of the lowest face that was tried, (100), at chemical potentials midway between those of the film's equilibria with its two neighbouring solids. In rev-vdW-DF2's tests of this slab with Cl, CO and an adatom, a finer k-mesh than the energies' moved an energy of adsorption by up to 0.007 eV (0.4%), a wider cell (where the site was the same) by 0.01 eV (0.6%), and more held layers by 0.05 eV (2.7%), where the percentages are of those energies' mean size. The clean slab has no moment in rev-vdW-DF2, but r²SCAN+rVV10 has a magnetic state that is 1 meV an atom lower, which isn't used.", "method": "Plane-wave PAW DFT in our DFT code. rev-vdW-DF2 made the structures and vibrations, from starts that learned potentials proposed, and r²SCAN+rVV10, optB88-vdW and RPBE are single points on those structures. optB88-vdW is close kin to rev-vdW-DF2, so their agreement shows little, and RPBE has no dispersion, so it binds large fragments too weakly. A star marks what is adsorbed. Each fragment is alone in its cell on a clean face, where a film that grows is crowded and rough. Energies are electronic, with no zero-point energy unless they say so. The slab is Al32Ru32, with its lowest 32 atoms held, in a cell of 1.01 nm² by 22.5 Å, with a dipole correction. Its k-mesh is 2×2 shifted for structures and 3×3 for energies, which are extrapolated from a Gaussian smearing of 0.2 eV. Each energy had a search for lower electronic states. rev-vdW-DF2's also tested for a magnet, and the other methods have spin only where it found one. Wavenumbers are with the slab held still, so by the reduced mass the stretch of a bond to one of its atoms is too low, by up to about half where that atom is much the lighter. Reactants and products are each at their lowest found, and apart, from runs that aren't among those timed here. Atoms count as bonded within 1.22 times the sum of their covalent radii plus 0.1 Å, and hollows of different stacking aren't told apart.", "search": "The learned potential PET-MAD began 18 scans and 40 guesses with the bonds half made, and refined the lowest, which it also tried at 24 other places. Another learned potential climbed from 32 copies of the lowest tops. DFT tried 1 of the lowest paths, and a lower one may exist. Moves between sites and conformers are taken to be faster than the step. One calculator jumped between all these structures, which is the likely cause of any warning on its trajectory's energy.", "known_errors": ["Against 15 barriers of small molecules on Ru, Rh, Ir and NiAl, derived from measurements (three are those of functionals that match molecular beams, one of them RPBE), the mean absolute error was 0.41 eV (46% of the mean size) in rev-vdW-DF2, 0.50 (55%) in r²SCAN+rVV10, 0.35 (39%) in optB88-vdW and 0.16 (18%) in RPBE. On average rev-vdW-DF2 put the 7 from the gas 0.56 eV (77%) too low, the 5 splittings on the surface 0.29 eV (31%) too low and the 3 recombinations 0.28 eV (22%) too high. In rev-vdW-DF2, 29 differences between them of over 0.2 eV (0.87 on average) were 58% off, and 86% had the right sign. So rev-vdW-DF2 missed our pass mark (0.2 eV and 25%, with differences under 50% off and 85% right in sign). RPBE met it. Trends between faces are barely tested. No measured case had a halogen, a precursor or a large ligand, or was on Mo or a silicide.", "In all 26 whole reactions that were checked against tabulated enthalpies (of metal halides, carbonyls and RuO₄), all four methods put the way from the gaseous precursor to the film too far uphill, by a mean 1.6 to 1.9 eV a molecule (47% to 57% of the mean size). Their spread doesn't show this error, and how it's shared among the steps is unknown.", "A random 162 steps were searched again on PET-MAD alone, about three times as hard and from another seed. In rev-vdW-DF2 its top was over 0.1 eV lower (about 14% of a typical barrier) in 24, and that much higher in 11. Only 10 of the lower ones were converged saddles that lead to the products, and those were at most 0.5 eV lower.", "As a test of the program alone, VASP made r²SCAN+rVV10 single points on the same structures for 1099 steps of smaller fragments without spin. Its barriers differed from our DFT code's by a mean 0.004 eV (0.6% of their mean size), and by at most 0.03."], "outcome": "The top is a saddle that was converged on DFT's forces, with a negative curvature along its mode. DFT relaxations from its two sides gave the structures before and after it. Those could stop at 0.05 eV/Å, so either may be a shelf and no true minimum.", "top_above_the_reactants_eV": {"rev-vdW-DF2": 0.46, "r²SCAN+rVV10": 0.39, "optB88-vdW": 0.48, "RPBE": 0.47, "range": "0.09 eV, 20% of their mean size (0.09 eV without RPBE)"}, "reaction_energy_eV": {"rev-vdW-DF2": 0.53, "r²SCAN+rVV10": 0.55, "optB88-vdW": 0.56, "RPBE": 0.57, "range": "0.04 eV, 7% of their mean size (0.03 eV without RPBE)", "signs": "agree"}, "rates": {"about": "By transition-state theory, at kT/h over the highest in free energy of the top and the two sides, with no tunnelling, diffusion or count of equivalent paths. Where two fragments meet, a constant is per site, and is to be multiplied by both coverages. The adsorbate's atoms vibrate harmonically on a rigid slab, with imaginary modes and those under 50 cm⁻¹ raised to that, which understates the entropy of what is loosely bound.", "°C": [200, 300, 400], "forward": {"rev-vdW-DF2_zero_point_change_to_the_top_eV": -0.05, "rev-vdW-DF2_prefactor_over_the_top_at_300_°C_per_s": "1.5e+13", "log10_rate_constant_per_s": {"rev-vdW-DF2": [8.5, 9.5, 10.1], "r²SCAN+rVV10": [8.3, 9.4, 10.1], "optB88-vdW": [8.2, 9.3, 10.0], "RPBE": [8.0, 9.2, 10.0], "range": [0.5, 0.3, 0.1], "range_without_RPBE": [0.3, 0.2, 0.1]}}, "backward": {"rev-vdW-DF2_zero_point_change_to_the_top_eV": 0.0, "rev-vdW-DF2_prefactor_over_the_top_at_300_°C_per_s": "2.9e+12", "log10_rate_constant_per_s": {"rev-vdW-DF2": [13.0, 13.0, 13.0], "r²SCAN+rVV10": [13.0, 13.1, 13.1], "optB88-vdW": [13.0, 13.1, 13.0], "RPBE": [13.0, 13.1, 13.1], "range": [0.0, 0.1, 0.1], "range_without_RPBE": [0.0, 0.1, 0.1]}}}, "in_rev-vdW-DF2": {"apart": {"AlH3F*": "Al to 2 Al and 2 Ru; F to 1 Al; H to 1 Ru (×2)", "AlH3*": "Al to 2 Al and 2 Ru; H to 1 Ru (×2)", "F*": "F to 2 Al"}, "along_the_path": {"before": {"eV_against_the_top_on_the_structures_mesh": -0.45, "parting_Al1–F2_Å": 1.84, "bonded": "Al to 2 Al and 2 Ru; F to 1 Al; H to 1 Ru (×2)"}, "top": {"eV_against_the_top_on_the_structures_mesh": 0.0, "parting_Al1–F2_Å": 2.87, "bonded": "Al to 2 Al and 2 Ru; F to 1 Al; H to 1 Ru (×2)"}, "after": {"eV_against_the_top_on_the_structures_mesh": 0.0, "parting_Al1–F2_Å": 3.02, "bonded": "Al to 2 Al and 2 Ru; F to 1 Al; H to 1 Ru (×2)"}}, "at_the_top": {"bonds_to_the_slab_Å": {"Al1–Ru(s)": [2.48, 2.48], "Al1–Al(s)": [2.83, 2.9], "F2–Al(s)": [1.78], "H4–Ru(s)": [1.67], "H5–Ru(s)": [1.67]}, "own_bonds_Å": {"Al1–H3": 1.58, "Al1–H4": 2.0, "Al1–H5": 2.0}, "bader_charge_e": -0.26, "bader_charges_e": {"Al1": 1.97, "F2": -0.86, "H3": -0.69, "H4": -0.34, "H5": -0.34}, "work_function_eV": {"clean": 4.91, "with_it": 5.17}, "d_band_centre_of_the_bonded_atoms_when_clean_eV": -0.83, "largest_move_of_a_slab_atom_Å": 0.14, "wavenumbers_cm-1": "38i 80 136 189 248 250 316 425 454 513 619 637 1765 1768 1907", "structure_Å": "Al1 0.00 0.00 1.99; F2 2.31 -1.66 1.60; H3 -0.07 0.04 3.57; H4 1.38 1.41 1.67; H5 -0.85 -1.78 1.66; Al(s) -1.71 1.21 -0.02; Al(s) 1.66 -1.17 0.02; Ru(s) 0.90 1.29 0.08; Ru(s) -0.91 -1.28 0.07"}}, "notes": ["In rev-vdW-DF2, r²SCAN+rVV10, optB88-vdW, RPBE the top lies below the reactants or the products, so the barrier is only the rise to the higher of those."], "run_times": ["a search for a fragment's poses with the learned potential PET-MAD (69 atoms): 303 s on 16 vCPUs (Intel Xeon).", "a search for a step's saddles with the learned potential PET-MAD (69 atoms): 709 s on 16 vCPUs (AMD EPYC).", "rev-vdW-DF2 search for a saddle and its ends in our DFT code, with the learned potential PET-MAD choosing the steps (69 atoms): 204 s on 16 vCPUs (AMD EPYC).", "rev-vdW-DF2 relaxation of a slab in our DFT code (64 atoms): 22 s on 16 vCPUs (AMD EPYC).", "rev-vdW-DF2 single point on a slab in our DFT code, with a search for lower electronic states, 3 runs (64 to 69 atoms): 40 to 566 s each on 16 vCPUs (Intel Xeon).", "r²SCAN+rVV10 single point on a slab in our DFT code, with a search for lower electronic states, 2 runs (64 to 69 atoms): 60 to 89 s each on 16 vCPUs (AMD EPYC).", "optB88-vdW single point on a slab in our DFT code, with a search for lower electronic states, 2 runs (64 to 69 atoms): 29 to 61 s each on 16 vCPUs (AMD EPYC, Intel Xeon).", "RPBE single point on a slab in our DFT code, with a search for lower electronic states, 2 runs (64 to 69 atoms): 18 to 22 s each on 16 vCPUs (AMD EPYC, Intel Xeon).", "searches for saddles and their ends with a learned potential, and not DFT (69 atoms): 33 s on one shared H100.", "rev-vdW-DF2 force constants of an adsorbate by finite differences in our DFT code (69 atoms): 217 s on 16 vCPUs (AMD EPYC)."]}